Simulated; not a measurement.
{"formula": "La5CoAl2", "space_group": "Pbam", "property": "orbital make-up of the electronic states", "method": {"name": "r²SCAN, with Löwdin's projections of the states", "program": "our DFT code", "known_error": "In our tests on 61 crystals, our DFT code and VASP agreed within 0.05 eV on a centre and 1 point on a share nine times in ten, but another choice of orbitals often changes a share by 10 to 60% of itself, and typically moves a centre by 0.1 eV, or by 0.3 for an early metal's d and 0.7 for a metal's p."}, "notes": ["Our DFT code projects the states on free atoms' orbitals, made orthogonal by Löwdin's method, and our own script averages over energy, so counts and shares are approximate.", "A shell's centre is the mean energy of the middle 80% of its filled states, over all its element's atoms, and its marks are the means around their 10% and 90% points. Its count includes its share of the bonds, so a formally empty shell has one too.", "Energies are from the Fermi level, and states are counted down to −12 eV, or −17 for La 5d and Al 3p. A shell may have gaps between its marks, so its centre is a mean and needn't be a level. Weight in a distant band can pull a mark far out, and the centre too.", "Densities of states are of both spins, and are converged to about 5%, except beside narrow peaks and in dips. Those at the Fermi level are averaged over about 0.1 eV, so beside a steep edge they take in its tail.", "The rest of the states lies in shells that aren't named, such as most elements' outer s, or in no orbital, as between the atoms. Most metals' empty p shells aren't projected on, so their neighbours' counts and shares take in part of that weight.", "The d shell of La is wide enough to take in part of the neighbours' states, so its weight in the filled states and at the Fermi level can be too high.", "The f shell of La is empty in the free atom, so its count is mixed in from other states, and its weight in the filled states and at the Fermi level depends much on the projection.", "The remaining notes are on the crystal's structure and ground state.", "r²SCAN puts the magnetic metals Cr, Fe and Co too low in energy beside many of their compounds, so one that has been made can seem unstable, most of all where that element is among its competing phases."], "values": {"filled_shells": {"La 5d": {"electrons_per_atom": 2.2, "centre_eV": -1.33, "lower_mark_eV": -3.5, "upper_mark_eV": -0.2}, "La 4f": {"electrons_per_atom": 0.1, "centre_eV": -1.07, "lower_mark_eV": -2.4, "upper_mark_eV": -0.2}, "Co 3d": {"electrons_per_atom": 7.9, "centre_eV": -1.69, "lower_mark_eV": -2.1, "upper_mark_eV": -1.0}, "Al 3p": {"electrons_per_atom": 2.1, "centre_eV": -1.05, "lower_mark_eV": -2.2, "upper_mark_eV": -0.2}}, "states_at_the_fermi_level_per_eV_per_atom": 0.91, "mean_states_per_eV_per_atom_in_ranges_from_the_fermi_level": {"−1.5 to 0 eV": 1.13, "−0.3 to 0 eV": 1.05, "0 to 0.3 eV": 0.93, "0 to 1.5 eV": 1.14}, "shares_at_the_fermi_level_percent": {"La 5d": 60, "Al 3p": 20, "La 4f": 6, "Co 3d": 5, "the rest": 9}, "states_at_the_fermi_level_per_eV_per_atom_of_its_element": {"La 5d": 0.87, "La 4f": 0.089, "Co 3d": 0.35, "Al 3p": 0.73}}, "structure": {"cell": {"a": 8.118, "b": 12.046, "c": 4.896}, "sites": [["La", "2a", 0, 0, 0], ["La", "4g", 0.1276, 0.307, 0], ["La", "4h", 0.185, 0.573, 0.5], ["Co", "2c", 0, 0.5, 0], ["Al", "4h", 0.0793, 0.8369, 0.5]], "relaxed_in": "r²SCAN", "starting_structure": "a calculated one from the Alexandria database"}, "ground_state": {"method": "r²SCAN", "program": "our DFT code", "energy_above_hull_meV_per_atom": 73, "magnetic_order": "none"}, "notes_on_the_results": {"notes": ["Within 1.5 eV of the Fermi level the density of states, per eV and atom and averaged over about 0.1 eV, is highest (1.55) at −1.30 eV. Within 1.5 eV of the Fermi level it is lowest (0.91) at +0.15 eV."]}, "run_times": {"this_property": ["Our DFT code, r²SCAN single point with density of states (16 atoms, 105 k-points, 672-point k-mesh for the density of states): 62 s on 16 vCPUs (AMD EPYC)."]}}